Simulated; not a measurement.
{"formula": "Na3IBr2", "space_group": "Immm", "property": "relaxed structure and formation energy", "method": {"name": "r²SCAN+rVV10", "program": "dft"}, "notes": ["A learned potential took the relaxation's first steps, and DFT finished it. No distortion of lower symmetry was looked for, except any that an order of spins or orbitals brings, so the crystal may be unstable against one.", "The values with spin–orbit coupling rest on a further run, with no atom moved. All the others leave it out.", "The hull is built from a list of measured and predicted phases of these elements, in the same method. Most of those were relaxed by a learned potential and then loosely by DFT, which in a few left the potential's cell as it was.", "A label such as Na1 counts that element's sites, in the structure's order.", "The formation energy is relative to bcc Na, solid I₂ and solid Br₂.", "The gap of a halide in r²SCAN+rVV10 is typically 25 to 35% too narrow, by our tests.", "With spin–orbit coupling a gap in r²SCAN+rVV10 is usually too narrow, so it needn't be nearer the real one than the gap without."], "values": {"formation_energy_eV_per_atom": -1.678, "energy_above_hull_meV_per_atom": 13, "cohesive_energy_eV_per_atom": 2.98, "band_gap_eV": 4.36, "gap_is_direct": false, "least_direct_gap_eV": 4.37, "density_g_per_cm3": 3.51, "volume_Å3_per_atom": 28.06, "magnetic_order": "none", "formation_energy_with_spin_orbit_eV_per_atom": -1.671, "band_gap_with_spin_orbit_eV": 4.2, "least_direct_gap_with_spin_orbit_eV": 4.2, "dimensions_of_bonding": 3, "is_polar": false, "nearest_neighbours_Å": {"Na–Br": 2.93, "Na–I": 3.05}, "neighbours": {"Na1": "4 Br at 3.02 Å and 2 I at 3.05 Å [NaBr₄I₂ octahedron]", "Na2": "4 Br (2 at 2.93 and 2 at 3.05 Å) and 2 I at 3.15 Å [NaBr₄I₂ octahedron, angles 86 to 94°]", "I": "6 Na (2 at 3.05 and 4 at 3.15 Å)", "Br": "6 Na (2 at 2.93, 2 at 3.02 and 2 at 3.05 Å)"}, "lowest_mixture_of_other_formulas": [{"formula": "NaBr", "space_group": "Fm-3m", "share_of_atoms": 0.667, "formation_energy_eV_per_atom": -1.8, "structure_is_from": "the Materials Project"}, {"formula": "NaI", "space_group": "Fm-3m", "share_of_atoms": 0.333, "formation_energy_eV_per_atom": -1.472, "structure_is_from": "the Materials Project"}], "energy_above_that_mixture_meV_per_atom": 13}, "structure": {"cell": {"a": 4.29, "b": 6.098, "c": 12.873}, "sites": [["Na", "2a", 0, 0, 0], ["Na", "4i", 0, 0, 0.3204], ["I", "2d", 0.5, 0, 0.5], ["Br", "4j", 0.5, 0, 0.1656]], "relaxed_in": "r²SCAN+rVV10", "before_relaxation": {"source": "a calculated one from the Alexandria database", "space_group": "Immm", "cell": {"a": 4.378, "b": 6.238, "c": 13.168}, "sites": [["Na", "2a", 0, 0, 0], ["Na", "4i", 0, 0, 0.3206], ["I", "2d", 0.5, 0, 0.5], ["Br", "4j", 0.5, 0, 0.1661]]}}, "notes_on_the_results": {"notes": ["Through its 2 I and 4 Br, each Na shares edges with 12 Na, and corners with 6 Na (Na–Br/I–Na 173 to 180°).", "Another structure of this formula, one from Alexandria in space group Fddd, lies 2 meV per atom below the crystal, which counts as a tie, and has nearly the same volume.", "No moments survive from a start with parallel spins.", "The band gap is indirect, from the zone-boundary point k = (0, 0, 1) to Γ. The least direct gap lies at Γ. Here k is in the reciprocal axes of the conventional cell."], "on_the_method": {"known_error": "On compounds with a large volume per atom in our tests, it missed measured formation enthalpies by 0.06 eV per atom and volumes by 1.7% on average. Its competing phases and elements may have used any of our builds. Put on one zero, their energies agreed within 0.13 meV per atom in nine of ten, but about one magnetic run in fifty ended in another state."}}, "run_times": {"relaxation_and_ground_state": ["The learned potential PET-MAD, first guess at the structure, which DFT may not use (6 atoms): 21 s on 4 vCPUs (AMD EPYC).", "r²SCAN+rVV10 single point, 3 runs (6 atoms): from 7 s (48 k-points) to 13 s (240 k-points) on 4 vCPUs (Intel Xeon), summing to 31 s.", "r²SCAN+rVV10 relaxation (6 atoms, 48 k-points, 5 steps): 11 s on 4 vCPUs (Intel Xeon).", "r²SCAN+rVV10 single point with band energies, 2 runs (6 atoms, 72 k-points): 7 s (bands at 8 k-points) and 13 s (bands at 78 k-points) on 4 vCPUs (Intel Xeon).", "r²SCAN+rVV10+SOC single point with band energies (6 atoms, 48 k-points, bands at 9 k-points): 14 s on 4 vCPUs (Intel Xeon).", "r²SCAN+rVV10+SOC single point with band energies (6 atoms, 48 k-points, with a search for the band edges over many further k-points): 7 s on 16 vCPUs (Intel Xeon).", "Together these used 8.3 vCPU-minutes."]}}